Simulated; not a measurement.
{"material": "amorphous SiO₂/largely crystalline HfO₂ with an oxide layer of 50% Ta and 50% Tl", "family": "dipole layers between amorphous silica and largely crystalline hafnia", "design": {"dopant": "Tl", "codopant": "Ta", "share": 50}, "added_cations_1e14_per_cm2": {"Ta": 3.63, "Tl": 3.63}, "method": "Learned potentials made this structure. NEP89 quenched the two films, and PET-MAD relaxed them, and then, with every mass set to 25 u, melted the middle of the stack at 5000 K, held it at 3200 K for 4.5 ps, cooled it to 1400 K in 9 ps and then to 100 K, and relaxed it. r²SCAN at 500 eV (PAW, Γ point, dipole correction) then relaxed it for up to 12 steps, towards 0.12 eV/Å. Atoms tagged 0 stayed where the potentials put them, and those tagged 2 moved as one body. The undoped stacks' and crystalline oxides' values were calculated beforehand in the DFT code, with the same PAW files. A threshold shift is the vacuum step of a blank, which is the same stack with a layer of HfO₂, less this stack's.", "check_against_measurements": "This method missed its check: for six elements, differences between mean shifts were 0.32 V off, where 0.25 was allowed and predicting no change gives 0.44. That supports a large change's direction, and not its size. The other quantities are unchecked. No measured shift was compared for Tl.", "limits": "There is no silicon channel, gate metal or fixed charge, and the layer was put at the interface by hand. The potentials have no explicit long-range electrostatics. PET-MAD's energies favour large dipoles more than r²SCAN's do, so it probably exaggerates differences between layers. The slab's free faces can set its gap. The melt's height is fixed by an assumed volume for each oxide, which the added thickness mostly repeats.", "note": "This is one small glass. Its step scatters from glass to glass by 0.6 to 1.2 V, depending on the layer, so only the mean of many is a prediction. A state's shares are as the DFT code divides it among the atoms, and another division would give other shares.", "zero_of_the_shifts": "The blank only adds HfO₂ to HfO₂, which should shift nothing, yet its vacuum step lies 0.26 ± 0.05 V from that of the stack with no layer, for an unknown cause. So the zero of these shifts is unsure by about that much, and those from the blank were mostly more negative than the measured ones.", "threshold_shift_of_all_cells_V": {"mean": -0.627, "standard_error": 0.073, "cells": 128, "mean_from_the_stack_with_no_layer": -0.362}, "r2SCAN": {"vacuum_step_hafnia_less_silica_eV": -2.268, "slab_gap_eV": 3.111, "highest_filled_state_shares": {"O": 0.57, "Si": 0.03, "Hf": 0.0, "Tl": 0.39, "Ta": 0.0}, "lowest_empty_state_shares": {"O": 0.36, "Si": 0.0, "Hf": 0.09, "Tl": 0.05, "Ta": 0.5}, "threshold_shift_V": 0.978, "largest_force_left_eV_per_angstrom": 0.038, "dopants": {"Ta": {"effective_coordination_number": 4.99, "oxygen_bond_angstrom": 1.936, "share_of_its_oxygens_on_Si": 0.21, "share_of_its_oxygens_on_Hf": 0.68}, "Tl": {"effective_coordination_number": 2.69, "oxygen_bond_angstrom": 2.579, "share_of_its_oxygens_on_Si": 0.7, "share_of_its_oxygens_on_Hf": 0.4}}, "Si_O_Si_bridges": 45, "oxygens_on_one_Si": 7, "O_O_bonds": 0}, "structure_from_the_learned_potentials": {"cell_angstrom": [10.5, 10.5, 29.0], "elements": "O O O Si O Si Si Si Si O O O Si O O Si O O Si O Si O O Si O Si O Si O Si O O O O O Si O O Si O Si O O O O O O Si O O O O O O O Si O Si Si Si Si O Si O O O O O Si O O O O Hf O Hf Hf O O O O O O O O O Hf Hf O O O Hf O Hf O O O O Hf O Hf O O O Hf O Hf Hf O O O O Hf Hf Hf O Hf Hf O Hf O O O Hf Hf Hf O O O Hf O Hf O O O O O O O O Hf O O O Tl O O Tl O O Ta O O Ta Tl O O O O O Ta Ta Tl O", "tags": "10100111100101111100001100001000111111010101001000010001111010110101010022122122122221112121112222212211211121221221111211112212122111212111122211111111111111111111", "positions_angstrom": [[2.946, 5.715, 9.84], [8.64, 5.703, 7.345], [2.44, 9.873, 8.829], [5.654, 4.928, 6.535], [6.681, 10.021, 8.644], [6.046, 1.018, 8.949], [1.996, 3.654, 11.764], [2.607, 6.552, 11.3], [1.762, 4.892, 9.093], [6.353, 4.644, 7.981], [8.553, 8.902, 7.227], [0.922, 3.576, 13.006], [1.719, 0.686, 8.326], [9.352, 1.841, 10.989], [7.373, 6.099, 11.64], [10.195, 0.529, 10.47], [4.73, 1.139, 9.903], [0.187, 10.148, 11.751], [2.967, 1.622, 5.757], [2.766, 3.223, 5.446], [8.082, 9.222, 8.724], [2.188, 3.916, 7.815], [7.811, 7.867, 9.599], [10.404, 4.32, 14.075], [8.873, 7.211, 5.198], [7.969, 4.474, 8.192], [9.904, 9.843, 5.186], [2.728, 4.519, 6.399], [9.136, 4.942, 13.28], [0.227, 0.651, 5.727], [0.451, 7.987, 6.567], [4.494, 1.259, 5.263], [7.519, 3.43, 11.924], [9.217, 10.118, 9.515], [8.477, 4.198, 9.689], [2.916, 8.392, 9.129], [0.954, 1.206, 9.664], [6.278, 8.545, 11.648], [8.563, 2.838, 5.804], [2.923, 2.275, 11.633], [8.208, 5.837, 5.774], [7.141, 1.93, 9.71], [2.876, 1.287, 7.351], [5.309, 1.687, 12.548], [8.455, 3.114, 7.418], [5.592, 3.574, 5.67], [2.851, 5.009, 12.15], [9.53, 8.482, 6.013], [0.432, 0.506, 7.342], [6.58, 5.996, 5.727], [1.726, 0.815, 5.064], [2.013, 7.882, 10.369], [4.114, 5.325, 6.661], [0.811, 6.047, 8.353], [7.326, 1.817, 5.388], [7.611, 7.637, 11.208], [4.009, 10.064, 11.771], [4.221, 1.199, 11.48], [4.662, 8.635, 11.291], [1.43, 6.865, 7.101], [8.148, 2.845, 10.563], [1.761, 5.754, 5.95], [7.602, 4.87, 12.716], [1.204, 3.964, 10.331], [8.563, 4.352, 5.118], [8.233, 8.143, 16.402], [5.712, 1.647, 7.502], [4.457, 8.44, 9.678], [5.797, 2.002, 5.931], [8.982, 8.137, 11.918], [2.737, 7.598, 7.732], [9.898, 2.016, 5.423], [8.15, 3.055, 22.122], [9.624, 10.054, 23.506], [4.29, 1.166, 19.466], [9.625, 3.054, 23.507], [1.786, 8.304, 22.403], [9.448, 7.108, 18.55], [0.42, 4.802, 23.874], [2.899, 6.554, 22.119], [9.968, 3.082, 15.081], [5.62, 6.556, 21.925], [8.478, 1.306, 23.935], [3.227, 4.804, 23.933], [8.148, 6.557, 22.123], [0.494, 5.503, 15.029], [5.428, 3.018, 19.771], [2.685, 8.04, 18.164], [0.419, 8.305, 23.877], [6.51, 4.891, 13.871], [5.619, 10.054, 21.926], [5.364, 10.004, 19.861], [6.787, 6.498, 18.295], [0.262, 6.418, 19.825], [0.373, 3.054, 21.919], [5.668, 1.304, 23.882], [2.902, 3.054, 22.118], [8.479, 8.306, 23.935], [4.373, 3.053, 23.509], [1.616, 3.376, 18.184], [7.037, 1.306, 22.41], [3.226, 1.305, 23.932], [4.198, 4.768, 20.204], [2.216, 9.989, 18.603], [7.038, 4.805, 22.409], [9.478, 1.408, 20.162], [8.074, 4.733, 18.387], [0.448, 10.258, 19.714], [0.37, 10.053, 21.92], [6.725, 4.804, 20.234], [0.371, 6.555, 21.92], [8.48, 4.807, 23.934], [7.846, 8.361, 18.295], [7.035, 8.306, 22.412], [1.789, 4.803, 22.403], [4.037, 3.284, 18.171], [5.454, 6.525, 19.781], [2.668, 1.501, 18.164], [9.533, 4.743, 19.831], [4.37, 10.054, 23.51], [1.206, 8.26, 20.148], [6.847, 3.016, 18.365], [1.584, 4.756, 20.295], [9.869, 6.985, 16.147], [1.787, 1.305, 22.403], [9.624, 6.555, 23.506], [0.905, 8.344, 16.751], [5.668, 4.804, 23.879], [1.566, 6.229, 18.262], [4.371, 6.553, 23.509], [5.623, 3.054, 21.925], [8.033, 1.202, 18.727], [6.615, 10.093, 18.318], [9.961, 7.98, 14.351], [3.226, 8.304, 23.931], [9.16, 9.801, 18.89], [0.419, 1.305, 23.874], [6.691, 1.295, 20.314], [6.746, 8.254, 20.264], [4.015, 6.26, 18.171], [0.172, 2.969, 19.69], [2.898, 10.055, 22.119], [8.148, 10.055, 22.122], [5.667, 8.304, 23.884], [7.324, 0.587, 13.241], [1.234, 6.885, 12.347], [3.378, 8.686, 16.442], [6.148, 6.747, 15.431], [9.308, 2.957, 18.053], [4.232, 8.343, 19.579], [0.218, 8.428, 12.739], [1.621, 1.452, 20.261], [0.254, 0.325, 15.521], [2.919, 4.765, 18.774], [4.729, 3.255, 14.292], [0.51, 1.19, 18.018], [1.782, 9.186, 13.921], [8.728, 5.38, 16.665], [8.308, 1.049, 16.642], [3.912, 7.352, 11.991], [1.866, 9.713, 15.69], [9.962, 1.762, 16.416], [2.853, 6.249, 14.508], [2.77, 0.851, 16.287]]}, "structure_after_r2SCAN": {"cell_angstrom": [10.5, 10.5, 29.0], "elements": "O O O Si O Si Si Si Si O O O Si O O Si O O Si O Si O O Si O Si O Si O Si O O O O O Si O O Si O Si O O O O O O Si O O O O O O O Si O Si Si Si Si O Si O O O O O Si O O O O Hf O Hf Hf O O O O O O O O O Hf Hf O O O Hf O Hf O O O O Hf O Hf O O O Hf O Hf Hf O O O O Hf Hf Hf O Hf Hf O Hf O O O Hf Hf Hf O O O Hf O Hf O O O O O O O O Hf O O O Tl O O Tl O O Ta O O Ta Tl O O O O O Ta Ta Tl O", "tags": "10100111100101111100001100001000111111010101001000010001111010110101010022122122122221112121112222212211211121221221111211112212122111212111122211111111111111111111", "positions_angstrom": [[2.992, 5.735, 9.76], [8.64, 5.703, 7.345], [2.39, 9.86, 8.873], [5.654, 4.928, 6.535], [6.681, 10.021, 8.644], [6.059, 1.009, 8.928], [2.144, 3.565, 11.681], [2.757, 6.423, 11.274], [1.78, 4.895, 9.067], [6.353, 4.644, 7.981], [8.553, 8.902, 7.227], [1.063, 3.541, 12.907], [1.719, 0.686, 8.326], [9.359, 1.831, 10.992], [7.327, 6.047, 11.498], [10.2, 0.542, 10.419], [4.746, 1.078, 9.876], [0.224, 10.087, 11.612], [2.967, 1.622, 5.757], [2.766, 3.223, 5.446], [8.082, 9.222, 8.724], [2.188, 3.916, 7.815], [7.796, 7.809, 9.474], [10.423, 4.28, 13.815], [8.873, 7.211, 5.198], [7.969, 4.474, 8.192], [9.904, 9.843, 5.186], [2.728, 4.519, 6.399], [9.241, 4.982, 12.962], [0.227, 0.651, 5.727], [0.451, 7.987, 6.567], [4.494, 1.259, 5.263], [7.493, 3.398, 11.899], [9.195, 10.128, 9.501], [8.494, 4.18, 9.684], [2.904, 8.384, 9.139], [0.945, 1.256, 9.634], [6.385, 8.502, 11.564], [8.563, 2.838, 5.804], [2.987, 2.148, 11.597], [8.208, 5.837, 5.774], [7.146, 1.912, 9.702], [2.876, 1.287, 7.351], [5.407, 1.604, 12.498], [8.455, 3.114, 7.418], [5.592, 3.574, 5.67], [3.116, 4.845, 12.025], [9.53, 8.482, 6.013], [0.432, 0.506, 7.342], [6.58, 5.996, 5.727], [1.726, 0.815, 5.064], [2.054, 7.881, 10.454], [4.114, 5.325, 6.661], [0.811, 6.047, 8.353], [7.326, 1.817, 5.388], [7.677, 7.553, 11.065], [4.131, 9.978, 11.761], [4.301, 1.112, 11.458], [4.756, 8.571, 11.225], [1.43, 6.865, 7.101], [8.152, 2.824, 10.545], [1.761, 5.754, 5.95], [7.651, 4.868, 12.594], [1.3, 3.946, 10.307], [8.563, 4.352, 5.118], [8.113, 8.018, 15.82], [5.712, 1.647, 7.502], [4.463, 8.413, 9.63], [5.797, 2.002, 5.931], [9.124, 7.951, 11.661], [2.737, 7.598, 7.732], [9.898, 2.016, 5.423], [7.879, 2.962, 21.546], [9.353, 9.96, 22.93], [4.072, 1.102, 18.952], [9.354, 2.961, 22.93], [1.515, 8.21, 21.827], [9.227, 7.116, 18.045], [0.149, 4.709, 23.298], [2.628, 6.46, 21.542], [9.793, 3.02, 14.66], [5.35, 6.462, 21.349], [8.208, 1.212, 23.359], [2.956, 4.711, 23.357], [7.877, 6.464, 21.546], [0.497, 5.395, 14.839], [5.192, 2.924, 19.19], [2.449, 7.968, 17.693], [0.148, 8.211, 23.301], [6.65, 4.98, 13.825], [5.348, 9.961, 21.349], [5.123, 9.908, 19.284], [6.558, 6.4, 17.703], [0.002, 6.32, 19.262], [0.102, 2.96, 21.342], [5.397, 1.21, 23.306], [2.631, 2.961, 21.542], [8.208, 8.213, 23.359], [4.102, 2.96, 22.932], [1.355, 3.27, 17.644], [6.766, 1.212, 21.834], [2.955, 1.212, 23.356], [3.949, 4.668, 19.651], [2.086, 9.93, 18.183], [6.767, 4.712, 21.832], [9.242, 1.291, 19.595], [7.824, 4.608, 17.796], [0.203, 10.151, 19.132], [0.099, 9.96, 21.343], [6.48, 4.702, 19.657], [0.1, 6.461, 21.344], [8.209, 4.713, 23.358], [7.593, 8.274, 17.673], [6.764, 8.212, 21.836], [1.518, 4.709, 21.827], [3.792, 3.198, 17.616], [5.227, 6.436, 19.197], [2.453, 1.416, 17.665], [9.28, 4.653, 19.238], [4.099, 9.96, 22.933], [0.968, 8.156, 19.595], [6.58, 2.899, 17.762], [1.339, 4.668, 19.732], [9.818, 6.912, 15.787], [1.516, 1.211, 21.826], [9.353, 6.461, 22.93], [0.72, 8.405, 16.435], [5.397, 4.71, 23.303], [1.284, 6.131, 17.685], [4.1, 6.459, 22.933], [5.352, 2.96, 21.348], [7.796, 1.086, 18.147], [6.349, 9.987, 17.718], [10.189, 7.92, 14.025], [2.955, 8.211, 23.355], [8.899, 9.721, 18.308], [0.148, 1.212, 23.298], [6.466, 1.194, 19.736], [6.519, 8.165, 19.683], [3.756, 6.181, 17.653], [-0.093, 2.872, 19.136], [2.627, 9.961, 21.543], [7.877, 9.962, 21.546], [5.396, 8.211, 23.308], [7.418, 0.372, 13.068], [1.396, 6.604, 12.278], [3.202, 8.583, 16.002], [5.982, 7.199, 14.501], [9.061, 2.79, 17.512], [4.013, 8.234, 19.092], [0.408, 8.276, 12.368], [1.358, 1.376, 19.698], [0.112, 0.24, 14.896], [2.665, 4.67, 18.226], [4.919, 3.239, 14.174], [0.314, 1.018, 17.439], [1.934, 9.121, 13.467], [8.68, 5.29, 16.227], [8.106, 0.889, 16.051], [4.069, 7.246, 11.916], [1.725, 9.64, 15.213], [9.775, 1.596, 15.869], [2.875, 5.943, 14.438], [2.618, 0.751, 15.805]]}, "run_times": ["melt and quench of 2 cells with the learned potential PET-MAD, 64 runs (164 atoms): 2,117 to 5,622 s each on 4 vCPUs (AMD EPYC, Intel Xeon).", "r²SCAN relaxation, 128 runs (164 atoms): 115 to 777 s each on 16 vCPUs (AMD EPYC, Intel Xeon).", "HSE06 single point, 4 runs (164 atoms): 643 to 810 s each on 16 vCPUs (AMD EPYC)."]}